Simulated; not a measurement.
{"formula": "Y4SbAsSe2", "space_group": "P2/m", "property": "relaxed structure and formation energy", "method": {"name": "r²SCAN+rVV10", "program": "dft"}, "notes": ["A learned potential took the relaxation's first steps, and DFT finished it. No distortion of lower symmetry was looked for, except any that an order of spins or orbitals brings, so the crystal may be unstable against one.", "The values with spin–orbit coupling rest on a further run, with no atom moved. All the others leave it out.", "The hull is built from a list of measured and predicted phases of these elements, in the same method. Most of those were relaxed by a learned potential and then loosely by DFT, which in a few left the potential's cell as it was.", "In our tests the cohesive energies of 22 transition metals missed by 0.4 eV per atom on average, and a compound carries its elements' errors in proportion.", "The states at the Fermi level are averaged over about 0.1 eV.", "A label such as Y1 counts that element's sites, in the structure's order.", "The formation energy is relative to hcp Y (ferromagnetic in r²SCAN+rVV10, unlike the real metal; the moments lower that metal by about 40 meV per Y atom), rhombohedral Sb, grey As and trigonal Se.", "Our list of phases has no other structure of this formula, so none was compared."], "values": {"formation_energy_eV_per_atom": -1.853, "energy_above_hull_meV_per_atom": 22, "cohesive_energy_eV_per_atom": 5.43, "band_gap_eV": 0.0, "states_at_fermi_level_per_eV_per_atom": 0.36, "unenhanced_sommerfeld_coefficient_mJ_per_K2_per_mol_of_atoms": 0.85, "density_g_per_cm3": 5.81, "volume_Å3_per_atom": 25.36, "magnetic_order": "none", "formation_energy_with_spin_orbit_eV_per_atom": -1.853, "band_gap_with_spin_orbit_eV": 0.0, "states_at_fermi_level_with_spin_orbit_per_eV_per_atom": 0.36, "dimensions_of_bonding": 3, "is_polar": false, "nearest_neighbours_Å": {"Y–As": 2.88, "Y–Se": 2.89, "Y–Sb": 2.98}, "neighbours": {"Y1": "2 As at 2.88 Å, 3 Se (1 at 2.90 and 2 at 2.99 Å) and 1 Sb at 2.98 Å", "Y2": "1 As at 2.88 Å, 3 Se (2 at 2.89 and 1 at 3.00 Å) and 2 Sb at 2.99 Å [YAsSe₃, with angles of 90, 92 and 177°]", "Sb": "6 Y (2 at 2.98 and 4 at 2.99 Å) [octahedron]", "As": "6 Y at 2.88 Å", "Se1": "6 Y (4 at 2.99 and 2 at 3.00 Å)", "Se2": "6 Y (4 at 2.89 and 2 at 2.90 Å)"}, "shortest_distances_of_other_pairs_Å": {"Y–Y": 4.0}, "lowest_mixture_of_other_formulas": [{"formula": "Y3AsSe2", "space_group": "Immm", "share_of_atoms": 0.6, "formation_energy_eV_per_atom": -2.027, "structure_is_from": "Alexandria"}, {"formula": "Y6Sb5Se", "space_group": "C2/m", "share_of_atoms": 0.3, "formation_energy_eV_per_atom": -1.53, "structure_is_from": "Alexandria"}, {"formula": "Y2AsSe", "space_group": "I4_1/amd", "share_of_atoms": 0.1, "formation_energy_eV_per_atom": -2.007, "structure_is_by_analogy": true}], "energy_above_that_mixture_meV_per_atom": 22}, "structure": {"cell": {"a": 7.165, "b": 4.155, "c": 7.23, "beta": 109.51}, "sites": [["Y", "2m", 0.2442, 0, 0.7369], ["Y", "2n", 0.253, 0.5, 0.2631], ["Sb", "1a", 0, 0, 0], ["As", "1f", 0, 0.5, 0.5], ["Se", "1e", 0.5, 0.5, 0], ["Se", "1g", 0.5, 0, 0.5]], "relaxed_in": "r²SCAN+rVV10", "before_relaxation": {"source": "a calculated one from the Alexandria database", "space_group": "P2/m", "cell": {"a": 7.203, "b": 4.18, "c": 7.283, "beta": 109.56}, "sites": [["Y", "2m", 0.2442, 0, 0.7367], ["Y", "2n", 0.2536, 0.5, 0.264], ["Sb", "1a", 0, 0, 0], ["As", "1f", 0, 0.5, 0.5], ["Se", "1e", 0.5, 0.5, 0], ["Se", "1g", 0.5, 0, 0.5]]}}, "notes_on_the_results": {"notes": ["Through its 2 As and 3 Se, Y1 shares edges with 8 Y, and corners with 9 Y (Y–As/Se–Y 91 to 180°). Through its 1 As and 3 Se, Y2 shares edges with 5 Y, and corners with 10 Y (Y–As/Se–Y 91 to 180°). That count leaves out Sb.", "No lower state came from starting with parallel spins."], "on_the_method": {"known_error": "On compounds with a large volume per atom in our tests, it missed measured formation enthalpies by 0.06 eV per atom and volumes by 1.7% on average. Its competing phases and elements may have used any of our builds. Put on one zero, their energies agreed within 0.13 meV per atom in nine of ten, but about one magnetic run in fifty ended in another state."}}, "run_times": {"relaxation_and_ground_state": ["The learned potential PET-MAD, first guess at the structure, which DFT may not use (8 atoms): 10 s on 4 vCPUs (AMD EPYC).", "r²SCAN+rVV10 single point, 2 runs (8 atoms): 12 s (144 k-points, light settings) and 15 s (48 k-points, spin-polarised) on 4 vCPUs (AMD EPYC).", "r²SCAN+rVV10 single point, 3 runs (8 atoms): from 8 s (144 k-points, spin-polarised, light settings) to 12 s (420 k-points) on 16 vCPUs (AMD EPYC), summing to 29 s.", "r²SCAN+rVV10 relaxation (8 atoms, 200 k-points, 4 steps): 9 s on 16 vCPUs (AMD EPYC).", "r²SCAN+rVV10 single point with band energies (8 atoms, 240 k-points, bands at 324 k-points): 14 s on 16 vCPUs (AMD EPYC).", "r²SCAN+rVV10 single point with density of states (8 atoms, 96 k-points, 768-point k-mesh for the density of states): 11 s on 16 vCPUs (AMD EPYC).", "r²SCAN+rVV10+SOC single point with density of states (8 atoms, 96 k-points, 768-point k-mesh for the density of states): 29 s on 16 vCPUs (AMD EPYC).", "Together these used 27 vCPU-minutes."]}}